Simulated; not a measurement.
{"material": "Zn on BP(110)", "family": "semiconductors under one contact", "design": {"semiconductor": "BP", "face": "(110)", "contact": "Zn"}, "name": "Zn on BP(110)", "semiconductor": "BP", "semiconductor_face": "(110)", "contact": "Zn", "contact_structure": "hcp", "contact_space_group": "P6_3/mmc", "spin": "none, so any magnetic order is left out", "terminating_element": null, "segregated_element": null, "method": "Periodic cells of alternating semiconductor and contact, each with two interfaces and its own orientation of the contact, which takes the strain. The learned potential PET-MAD chose each cell's endings and arrangement. Our DFT code then relaxed all but the semiconductor's middle in r²SCAN (PAW, 480 eV). A barrier joins r²SCAN's Fermi level to the bulk's HSE06 band edges through the electrostatic potential in that middle, with spin–orbit coupling in the valence edge. It and the interface energy are means of the cell's two interfaces. The interface energy is against the bulk semiconductor and the strained contact, whose strain energy is the learned potential's, at the chemical potentials given, which are in the middle of any range that is left free, and against the pure element for any added atoms. That with no reservoir has each cell at the potentials that favour it least, of those that the two crystals allow. A relaxation has settled once its forces are under 0.12 eV/Å and the next step promises under 0.03 eV, or once they are under 0.35 eV/Å and two steps have gained under 0.03 eV.", "check_against_measurements": {"summary": "The calculated electron barriers were compared with 84 published values, for cleanly laid metals and a few silicides on 16 semiconductors, and their difference between two semiconductors under one contact was 0.42 eV off (root mean square), or 0.38 eV without two partly finished cases. Diamond, SiC, GaN and ZnO were then set aside, as their barriers had been 0.6 to 1.2 eV off in separate checks of changing the contact, and on the other eleven it was 0.30 eV off, against 0.58 eV for predicting none, with barriers that were 0.16 eV too low on average, and nearly 0.4 eV on ZnS, ZnTe and CdTe. The difference between two contacts on one III–V crystal was worse than predicting none, and so was that between two nitrides or other such compounds on Si or Ge. On Ge, counting a later comparison, six of the seven contacts that were calculated under 0.35 eV measure 0.49 to 0.60. The ordered alloys, InAs, GaSb, AlSb, AlP, BP, BAs, BeTe, CdSe, the polar faces of CdS, compound contacts on any of these but Si and Ge, hole barriers, interface energies and the effect of changing the face are unchecked.", "properties": {"electron barrier": {"bar": "missed, with an error in a change of 0.42 eV, against a bar of 0.40 and 1.50 for predicting no change, once two partly finished cases are counted", "least_change_taken_as_resolved": "0.45 eV"}}, "failed": {"a barrier's change between two contacts on one III–V crystal": "an error in a change of 0.22 eV, against a bar of 0.40 and 0.17 for predicting no change", "a barrier's change between two nitrides or other such compounds on Si or Ge": "an error in a change of 0.36 eV, against a bar of 0.40 and 0.26 for predicting no change"}}, "notes": ["every interface is clean and at 0 K; the search lets the outer 3 to 4 Å of each crystal mix, which for a reactive metal can take up most or all of the contact, as that may be only 11 Å thick", "the search is short and can miss the lowest arrangement, and the barriers have no image lowering or band bending", "the k-mesh is shifted to leave out the zone's centre, so states at a band's very edge aren't sampled; a negative barrier means that the Fermi level lies in the band, and its size is rough", "VASP supplied the band edges' small steps from the k-mesh to the true extrema, and the spin–orbit shift"], "caution": "Some of these results are doubtful; see the notes after them.", "electron_barrier_eV": 1.47, "hole_barrier_eV": 0.48, "hse06_band_gap_eV": 1.95, "interface_energy_J_per_m2": 1.38, "interface_energy_with_no_reservoir_J_per_m2": 1.45, "values_are": "means over the cells", "cells_without_a_result": 0, "barrier_standard_error_eV": 0.08, "barrier_standard_error_is": "from the 0.14 eV by which such a contact's cells usually scatter", "chemical_potentials_against_the_elements_eV": {"B": -0.48, "P": -0.48, "Zn": 0.0}, "cells": [{"contact_face": "(0001)", "contact_strains_percent": [1.6, -0.4], "area_angstrom2": 72.6, "formula": "B74P76Zn61", "electron_barrier_eV": 1.46, "hole_barrier_eV": 0.48, "interface_energy_J_per_m2": 1.38, "rough_electron_barriers_at_the_semiconductors_upper_and_lower_faces_from_the_field_in_its_middle_eV": [1.53, 1.39], "k_mesh": [4, 4, 1], "largest_force_eV_per_angstrom": 0.046, "relaxation_settled": true, "thickest_mixed_layer_angstrom": 0.5, "contact_atoms": 61, "contact_atoms_over_3.6_angstrom_from_the_semiconductors": 41, "structure_from_the_learned_potential": {"lattice_angstrom": [[-6.409, 4.532, 0.0], [-3.205, -9.064, 0.0], [-2.079, -3.33, 37.05]], "species": ["Zn", "Zn", "Zn", "Zn", "Zn", "Zn", "Zn", "Zn", "Zn", "Zn", "Zn", "Zn", "Zn", "P", "Zn", "Zn", "Zn", "Zn", "Zn", "B", "B", "P", "P", "P", "P", "B", "B", "P", "B", "P", "B", "P", "P", "P", "B", "B", "P", "B", "B", "B", "B", "P", "B", "P", "B", "P", "P", "B", "P", "P", "B", "P", "P", "P", "B", "B", "P", "B", "B", "B", "P", "B", "P", "B", "P", "B", "P", "B", "P", "B", "P", "B", "P", "B", "P", "B", "P", "B", "P", "B", "P", "B", "P", "B", "P", "B", "P", "B", "P", "B", "P", "B", "P", "B", "P", "B", "P", "B", "P", "B", "P", "B", "P", "B", "P", "B", "P", "B", "P", "B", "P", "B", "P", "B", "P", "B", "P", "B", "P", "B", "P", "B", "P", "B", "P", "B", "P", "B", "P", "B", "P", "B", "P", "B", "P", "B", "P", "B", "P", "B", "B", "P", "B", "P", "P", "B", "B", "P", "P", "B", "B", "P", "P", "P", "B", "P", "B", "B", "P", "B", "B", "P", "B", "P", "B", "P", "P", "P", "Zn", "Zn", "Zn", "Zn", "Zn", "Zn", "Zn", "Zn", "Zn", "Zn", "Zn", "Zn", "Zn", "Zn", "Zn", "Zn", "Zn", "Zn", "Zn", "Zn", "Zn", "Zn", "Zn", "Zn", "Zn", "Zn", "Zn", "Zn", "Zn", "Zn", "Zn", "Zn", "Zn", "Zn", "Zn", "Zn", "Zn", "Zn", "Zn", "Zn", "Zn", "Zn", "Zn"], "cartesian_positions_angstrom": [[-7.438, -2.881, -16.125], [-3.63, -8.287, -16.037], [-5.888, -6.672, -16.056], [-3.128, -2.776, -15.86], [-8.037, -5.352, -15.894], [-3.627, -5.495, -15.838], [-7.542, 0.01, -15.828], [-5.124, 1.184, -15.727], [-2.831, -0.226, -15.687], [-0.793, -1.81, -15.674], [-5.34, -1.334, -15.518], [-6.171, -4.806, -14.254], [-8.069, -1.712, -14.05], [-4.76, -3.008, -13.942], [-4.687, -7.474, -13.986], [-8.763, -4.048, -13.604], [-3.893, 0.738, -13.467], [-2.542, -3.765, -13.482], [-6.437, 0.956, -13.41], [-4.8, -2.186, -12.098], [-1.592, -2.243, -12.068], [-6.355, 3.377, -12.068], [-6.438, -5.727, -12.079], [-3.19, -1.068, -12.064], [-6.421, -1.091, -12.008], [-4.811, 2.185, -11.985], [-4.789, -6.759, -12.015], [-3.193, -5.618, -11.986], [-8.03, -2.221, -11.958], [-4.815, -3.384, -10.498], [-6.411, -4.537, -10.474], [-1.576, 1.128, -10.462], [-8.005, -3.419, -10.456], [-1.594, -3.346, -10.428], [-6.394, 4.51, -10.428], [-3.18, -0.003, -10.411], [-4.798, 1.11, -10.397], [-3.196, -4.475, -10.402], [-6.422, 0.019, -10.384], [-4.81, -2.26, -8.854], [-4.792, -6.795, -8.843], [-6.398, -5.661, -8.848], [-8.01, -2.267, -8.835], [-3.198, -5.648, -8.826], [-4.798, 2.266, -8.811], [-3.197, -1.129, -8.818], [-6.415, -1.13, -8.812], [-1.596, -2.252, -8.806], [-6.4, 3.404, -8.814], [-4.804, -3.395, -7.236], [-6.404, -4.531, -7.231], [-8.009, -3.397, -7.226], [-4.804, -7.925, -7.228], [-1.597, -3.397, -7.213], [-3.2, -4.529, -7.214], [-3.202, 0.001, -7.213], [-4.802, 1.135, -7.209], [-3.201, -9.059, -7.213], [-6.407, -0.001, -7.206], [-4.805, -2.267, -5.618], [-6.406, -5.66, -5.619], [-4.804, 2.269, -5.607], [-6.407, -1.134, -5.608], [-1.6, -2.263, -5.608], [-3.204, -5.663, -5.612], [-4.806, -6.798, -5.615], [-3.203, -1.131, -5.611], [-8.01, -2.266, -5.614], [-6.407, 3.402, -5.61], [-3.205, 0.0, -4.006], [-4.807, -3.399, -4.006], [-6.409, -4.532, -4.006], [-4.807, 1.133, -4.006], [0.0, 0.0, -4.006], [-1.602, -3.399, -4.006], [-3.205, -4.532, -4.006], [-1.602, 1.133, -4.006], [-6.409, 0.0, -4.006], [-8.012, -3.399, -4.006], [-4.807, -6.798, -2.403], [-3.205, -1.133, -2.403], [-4.807, -2.266, -2.403], [-6.409, -5.665, -2.403], [-8.012, -2.266, -2.403], [-6.409, 3.399, -2.403], [-1.602, -2.266, -2.403], [-3.205, -5.665, -2.403], [-4.807, 2.266, -2.403], [-6.409, -1.133, -2.403], [-3.205, -4.532, -0.801], [-1.602, 1.133, -0.801], [-3.205, 0.0, -0.801], [-4.807, -3.399, -0.801], [-6.409, 0.0, -0.801], [-8.012, -3.399, -0.801], [0.0, 0.0, -0.801], [-1.602, -3.399, -0.801], [-6.409, -4.532, -0.801], [-4.807, 1.133, -0.801], [-1.602, -2.266, 0.801], [-3.205, -5.665, 0.801], [-4.807, -6.798, 0.801], [-3.205, -1.133, 0.801], [-4.807, 2.266, 0.801], [-6.409, -1.133, 0.801], [-8.012, -2.266, 0.801], [-6.409, 3.399, 0.801], [-4.807, -2.266, 0.801], [-6.409, -5.665, 0.801], [0.0, 0.0, 2.403], [-1.602, -3.399, 2.403], [-3.205, -4.532, 2.403], [-1.602, 1.133, 2.403], [-6.409, -4.532, 2.403], [-4.807, 1.133, 2.403], [-6.409, 0.0, 2.403], [-8.012, -3.399, 2.403], [-3.205, 0.0, 2.403], [-4.807, -3.399, 2.403], [-8.012, -2.266, 4.006], [-6.409, 3.399, 4.006], [-1.602, -2.266, 4.006], [-3.205, -5.665, 4.006], [-4.807, -2.266, 4.006], [-6.409, -5.665, 4.006], [-4.807, 2.266, 4.006], [-6.409, -1.133, 4.006], [-4.807, -6.798, 4.006], [-3.205, -1.133, 4.006], [-6.411, -0.006, 5.622], [-8.017, -3.395, 5.618], [-0.006, -0.003, 5.605], [-1.606, -3.406, 5.617], [-3.206, -0.003, 5.605], [-4.808, -3.398, 5.615], [-6.412, -4.527, 5.609], [-4.808, 1.132, 5.61], [-3.206, -4.537, 5.621], [-1.604, 1.132, 5.608], [-4.807, 2.278, 7.199], [-4.804, -6.792, 7.202], [-6.427, 3.388, 7.204], [-4.817, -2.264, 7.215], [-3.21, -1.139, 7.21], [-6.401, -5.659, 7.215], [-8.015, -2.269, 7.235], [-1.614, -2.292, 7.232], [-6.416, -1.135, 7.244], [-3.208, -5.663, 7.244], [-3.214, -9.065, 8.779], [-3.206, 0.022, 8.78], [-4.818, 1.147, 8.798], [-8.02, -3.434, 8.816], [-4.812, -7.914, 8.806], [-6.411, -4.534, 8.824], [-4.814, -3.372, 8.846], [-6.401, -0.002, 8.85], [-3.236, -4.541, 8.861], [-1.611, -3.422, 8.874], [-4.852, 2.275, 10.372], [-1.59, -2.212, 10.386], [-6.42, 3.41, 10.399], [-4.724, -2.186, 10.402], [-3.148, -1.091, 10.407], [-4.882, -6.809, 10.418], [-6.487, -5.704, 10.445], [-6.19, -0.979, 10.578], [-3.46, -5.502, 10.604], [-8.01, -2.276, 10.858], [-2.763, 0.863, 11.827], [-3.45, -8.312, 11.877], [-4.324, -3.694, 11.878], [-5.3, 0.795, 11.887], [-7.219, -4.352, 12.264], [-1.521, -3.032, 12.296], [-8.61, -2.145, 13.509], [-6.298, -0.966, 13.636], [-6.803, -6.273, 14.104], [-4.103, -2.472, 14.125], [-4.641, -7.711, 14.126], [-3.913, 0.131, 14.094], [-4.413, -5.155, 14.198], [-6.093, 1.65, 14.266], [-1.759, -1.306, 14.307], [-8.94, -4.826, 14.281], [-6.512, -3.471, 14.519], [-2.05, -4.2, 14.425], [-7.184, -2.226, 16.759], [-2.904, -5.311, 16.596], [-3.128, -7.883, 16.456], [-6.636, 3.063, 16.564], [-6.909, 0.372, 16.567], [-5.013, -3.745, 16.582], [-5.303, -6.4, 16.534], [-2.355, 0.067, 16.505], [-2.638, -2.608, 16.602], [-7.407, -4.887, 16.727], [-4.495, 1.551, 16.442], [-4.806, -1.119, 16.406], [-6.284, -0.964, 18.912], [-2.0, -3.976, 18.879], [-8.732, -2.088, 18.947], [-8.953, -4.704, 18.878], [-5.969, 1.642, 18.732], [-4.136, -2.454, 18.843], [-4.427, -5.082, 18.823], [-4.722, -7.711, 18.984], [-1.718, -1.271, 18.84], [-6.542, -3.612, 19.084], [-6.895, -6.272, 19.17], [-3.854, 0.205, 18.709]]}, "structure_relaxed_in_r2scan": {"lattice_angstrom": [[-6.409, 4.532, 0.0], [-3.205, -9.064, 0.0], [-2.045, -3.346, 36.788]], "species": ["Zn", "Zn", "Zn", "Zn", "Zn", "Zn", "Zn", "Zn", "Zn", "Zn", "Zn", "Zn", "Zn", "P", "Zn", "Zn", "Zn", "Zn", "Zn", "B", "B", "P", "P", "P", "P", "B", "B", "P", "B", "P", "B", "P", "P", "P", "B", "B", "P", "B", "B", "B", "B", "P", "B", "P", "B", "P", "P", "B", "P", "P", "B", "P", "P", "P", "B", "B", "P", "B", "B", "B", "P", "B", "P", "B", "P", "B", "P", "B", "P", "B", "P", "B", "P", "B", "P", "B", "P", "B", "P", "B", "P", "B", "P", "B", "P", "B", "P", "B", "P", "B", "P", "B", "P", "B", "P", "B", "P", "B", "P", "B", "P", "B", "P", "B", "P", "B", "P", "B", "P", "B", "P", "B", "P", "B", "P", "B", "P", "B", "P", "B", "P", "B", "P", "B", "P", "B", "P", "B", "P", "B", "P", "B", "P", "B", "P", "B", "P", "B", "P", "B", "B", "P", "B", "P", "P", "B", "B", "P", "P", "B", "B", "P", "P", "P", "B", "P", "B", "B", "P", "B", "B", "P", "B", "P", "B", "P", "P", "P", "Zn", "Zn", "Zn", "Zn", "Zn", "Zn", "Zn", "Zn", "Zn", "Zn", "Zn", "Zn", "Zn", "Zn", "Zn", "Zn", "Zn", "Zn", "Zn", "Zn", "Zn", "Zn", "Zn", "Zn", "Zn", "Zn", "Zn", "Zn", "Zn", "Zn", "Zn", "Zn", "Zn", "Zn", "Zn", "Zn", "Zn", "Zn", "Zn", "Zn", "Zn", "Zn", "Zn"], "cartesian_positions_angstrom": [[-7.548, -2.913, -15.968], [-3.696, -8.368, -15.994], [-5.961, -6.718, -15.939], [-3.188, -2.837, -15.827], [-8.076, -5.368, -15.838], [-3.636, -5.666, -15.802], [-7.572, 0.014, -15.793], [-5.13, 1.167, -15.736], [-2.882, -0.262, -15.746], [-0.83, -1.848, -15.676], [-5.383, -1.371, -15.542], [-6.213, -4.798, -14.223], [-8.025, -1.604, -13.972], [-4.777, -3.025, -13.928], [-4.675, -7.502, -13.941], [-8.719, -4.015, -13.602], [-3.873, 0.707, -13.483], [-2.544, -3.747, -13.492], [-6.418, 0.942, -13.404], [-4.799, -2.18, -12.089], [-1.584, -2.224, -12.087], [-6.349, 3.405, -12.06], [-6.432, -5.723, -12.059], [-3.19, -1.07, -12.055], [-6.419, -1.102, -11.988], [-4.814, 2.195, -12.0], [-4.786, -6.751, -12.0], [-3.184, -5.63, -11.974], [-8.026, -2.24, -11.938], [-4.814, -3.386, -10.494], [-6.415, -4.542, -10.459], [-1.575, 1.133, -10.444], [-8.006, -3.426, -10.425], [-1.592, -3.34, -10.431], [-6.397, 4.515, -10.418], [-3.182, 0.001, -10.407], [-4.799, 1.113, -10.398], [-3.192, -4.473, -10.404], [-6.422, 0.026, -10.38], [-4.811, -2.257, -8.855], [-4.793, -6.794, -8.833], [-6.398, -5.664, -8.838], [-8.012, -2.263, -8.824], [-3.198, -5.648, -8.822], [-4.798, 2.27, -8.811], [-3.197, -1.129, -8.818], [-6.418, -1.13, -8.811], [-1.594, -2.248, -8.808], [-6.399, 3.402, -8.811], [-4.806, -3.395, -7.236], [-6.405, -4.531, -7.226], [-8.009, -3.396, -7.218], [-4.802, -7.926, -7.221], [-1.598, -3.395, -7.213], [-3.2, -4.526, -7.214], [-3.202, 0.002, -7.214], [-4.803, 1.134, -7.21], [-3.2, -9.059, -7.212], [-6.407, 0.001, -7.207], [-4.805, -2.266, -5.619], [-6.406, -5.663, -5.615], [-4.805, 2.268, -5.609], [-6.407, -1.132, -5.608], [-1.601, -2.264, -5.608], [-3.203, -5.662, -5.612], [-4.804, -6.797, -5.612], [-3.202, -1.13, -5.611], [-8.009, -2.264, -5.611], [-6.408, 3.402, -5.61], [-3.205, 0.0, -4.006], [-4.807, -3.399, -4.006], [-6.409, -4.532, -4.006], [-4.807, 1.133, -4.006], [0.0, 0.0, -4.006], [-1.602, -3.399, -4.006], [-3.205, -4.532, -4.006], [-1.602, 1.133, -4.006], [-6.409, 0.0, -4.006], [-8.012, -3.399, -4.006], [-4.807, -6.798, -2.403], [-3.205, -1.133, -2.403], [-4.807, -2.266, -2.403], [-6.409, -5.665, -2.403], [-8.012, -2.266, -2.403], [-6.409, 3.399, -2.403], [-1.602, -2.266, -2.403], [-3.205, -5.665, -2.403], [-4.807, 2.266, -2.403], [-6.409, -1.133, -2.403], [-3.205, -4.532, -0.801], [-1.602, 1.133, -0.801], [-3.205, 0.0, -0.801], [-4.807, -3.399, -0.801], [-6.409, 0.0, -0.801], [-8.012, -3.399, -0.801], [0.0, 0.0, -0.801], [-1.602, -3.399, -0.801], [-6.409, -4.532, -0.801], [-4.807, 1.133, -0.801], [-1.602, -2.266, 0.801], [-3.205, -5.665, 0.801], [-4.807, -6.798, 0.801], [-3.205, -1.133, 0.801], [-4.807, 2.266, 0.801], [-6.409, -1.133, 0.801], [-8.012, -2.266, 0.801], [-6.409, 3.399, 0.801], [-4.807, -2.266, 0.801], [-6.409, -5.665, 0.801], [0.0, 0.0, 2.403], [-1.602, -3.399, 2.403], [-3.205, -4.532, 2.403], [-1.602, 1.133, 2.403], [-6.409, -4.532, 2.403], [-4.807, 1.133, 2.403], [-6.409, 0.0, 2.403], [-8.012, -3.399, 2.403], [-3.205, 0.0, 2.403], [-4.807, -3.399, 2.403], [-8.012, -2.266, 4.006], [-6.409, 3.399, 4.006], [-1.602, -2.266, 4.006], [-3.205, -5.665, 4.006], [-4.807, -2.266, 4.006], [-6.409, -5.665, 4.006], [-4.807, 2.266, 4.006], [-6.409, -1.133, 4.006], [-4.807, -6.798, 4.006], [-3.205, -1.133, 4.006], [-6.411, -0.001, 5.623], [-8.013, -3.395, 5.62], [-0.004, 0.001, 5.605], [-1.604, -3.403, 5.617], [-3.203, -0.001, 5.606], [-4.807, -3.395, 5.617], [-6.409, -4.525, 5.611], [-4.805, 1.132, 5.609], [-3.205, -4.533, 5.621], [-1.601, 1.136, 5.61], [-4.805, 2.283, 7.201], [-4.801, -6.784, 7.207], [-6.418, 3.393, 7.203], [-4.815, -2.252, 7.216], [-3.204, -1.134, 7.211], [-6.398, -5.658, 7.215], [-8.01, -2.259, 7.236], [-1.61, -2.283, 7.226], [-6.414, -1.13, 7.245], [-3.203, -5.658, 7.247], [-3.205, -9.056, 8.778], [-3.204, 0.032, 8.779], [-4.814, 1.146, 8.792], [-8.007, -3.422, 8.823], [-4.805, -7.913, 8.806], [-6.402, -4.524, 8.822], [-4.807, -3.36, 8.849], [-6.4, 0.01, 8.854], [-3.234, -4.522, 8.861], [-1.607, -3.413, 8.864], [-4.846, 2.279, 10.372], [-1.589, -2.192, 10.374], [-6.411, 3.412, 10.393], [-4.713, -2.162, 10.417], [-3.14, -1.078, 10.395], [-4.88, -6.806, 10.427], [-6.479, -5.711, 10.422], [-6.197, -0.967, 10.588], [-3.458, -5.5, 10.613], [-8.005, -2.267, 10.884], [-2.747, 0.811, 11.851], [-3.439, -8.29, 11.856], [-4.274, -3.677, 11.893], [-5.3, 0.8, 11.907], [-7.25, -4.364, 12.203], [-1.51, -2.99, 12.28], [-8.577, -2.155, 13.497], [-6.261, -0.968, 13.768], [-6.804, -6.242, 14.138], [-4.093, -2.478, 14.11], [-4.645, -7.735, 14.122], [-3.895, 0.162, 14.134], [-4.38, -5.168, 14.201], [-6.079, 1.678, 14.256], [-1.759, -1.325, 14.315], [-8.957, -4.798, 14.291], [-6.467, -3.524, 14.428], [-2.025, -4.202, 14.387], [-7.198, -2.214, 16.539], [-2.917, -5.31, 16.528], [-3.162, -7.881, 16.445], [-6.639, 3.066, 16.502], [-6.9, 0.377, 16.485], [-5.031, -3.754, 16.536], [-5.308, -6.388, 16.438], [-2.376, 0.082, 16.476], [-2.638, -2.623, 16.495], [-7.424, -4.857, 16.595], [-4.5, 1.554, 16.399], [-4.783, -1.115, 16.384], [-6.291, -0.998, 18.75], [-2.007, -4.029, 18.712], [-8.717, -2.15, 18.736], [-8.945, -4.763, 18.808], [-5.971, 1.613, 18.651], [-4.139, -2.47, 18.696], [-4.424, -5.112, 18.729], [-4.716, -7.765, 18.807], [-1.719, -1.336, 18.687], [-6.552, -3.636, 18.849], [-6.855, -6.302, 18.838], [-3.88, 0.178, 18.685]]}}, {"contact_face": "(10-10)", "contact_strains_percent": [-0.4, -3.3], "area_angstrom2": 72.6, "formula": "B60P62Zn60", "electron_barrier_eV": 1.5, "hole_barrier_eV": 0.45, "interface_energy_J_per_m2": 1.44, "k_mesh": [4, 4, 1], "largest_force_eV_per_angstrom": 0.044, "relaxation_settled": true, "thickest_mixed_layer_angstrom": 0.5, "contact_atoms": 60, "contact_atoms_over_3.6_angstrom_from_the_semiconductors": 39, "structure_from_the_learned_potential": {"lattice_angstrom": [[-6.409, 4.532, 0.0], [-3.205, -9.064, 0.0], [1.087, -3.031, 32.508]], "species": ["Zn", "Zn", "Zn", "Zn", "Zn", "Zn", "Zn", "Zn", "Zn", "Zn", "Zn", "Zn", "Zn", "Zn", "P", "Zn", "Zn", "Zn", "Zn", "B", "P", "P", "P", "P", "B", "B", "B", "P", "B", "P", "P", "B", "P", "B", "B", "P", "B", "P", "B", "B", "P", "B", "P", "B", "P", "B", "P", "B", "P", "B", "P", "B", "P", "B", "P", "B", "P", "B", "P", "B", "P", "B", "P", "B", "P", "B", "P", "B", "P", "B", "P", "B", "P", "B", "P", "B", "P", "B", "P", "B", "P", "B", "P", "B", "P", "B", "P", "B", "P", "B", "P", "B", "P", "B", "P", "B", "P", "B", "P", "B", "P", "B", "P", "B", "P", "B", "P", "B", "P", "B", "P", "B", "P", "B", "P", "B", "P", "B", "P", "B", "B", "P", "P", "B", "B", "P", "B", "P", "P", "B", "P", "B", "B", "B", "P", "P", "P", "P", "B", "Zn", "Zn", "Zn", "Zn", "P", "Zn", "Zn", "Zn", "Zn", "Zn", "Zn", "Zn", "Zn", "Zn", "Zn", "Zn", "Zn", "Zn", "Zn", "Zn", "Zn", "Zn", "Zn", "Zn", "Zn", "Zn", "Zn", "Zn", "Zn", "Zn", "Zn", "Zn", "Zn", "Zn", "Zn", "Zn", "Zn", "Zn", "Zn", "Zn", "Zn", "Zn", "Zn"], "cartesian_positions_angstrom": [[-7.528, -4.629, -13.218], [-2.613, -1.976, -12.928], [-6.795, 0.988, -12.829], [-4.717, -0.571, -12.755], [-5.214, -5.803, -12.74], [-3.096, -7.287, -12.706], [-2.238, 0.619, -12.587], [-5.028, -3.119, -12.544], [-2.872, -4.601, -12.541], [-7.08, -1.508, -12.294], [-6.633, 3.559, -12.44], [-4.412, 2.056, -12.215], [-6.536, -4.645, -10.849], [-1.699, -3.13, -10.725], [-8.054, -2.946, -10.678], [-3.858, -8.358, -10.324], [-5.684, 0.737, -10.293], [-4.136, -3.762, -10.2], [-3.149, 0.877, -10.146], [-8.007, -2.1, -8.904], [-6.342, -1.068, -8.85], [-6.422, 3.395, -8.868], [-6.382, -5.754, -8.84], [-3.271, -5.607, -8.851], [-4.806, 2.246, -8.81], [-1.609, -2.238, -8.794], [-4.785, -6.874, -8.793], [-3.201, -1.114, -8.798], [-4.784, -2.228, -8.786], [-8.005, -3.367, -7.305], [-1.608, -3.411, -7.242], [-6.407, -4.524, -7.253], [-4.81, -3.386, -7.226], [-9.59, -4.539, -7.228], [-6.395, 0.004, -7.2], [-4.808, 1.143, -7.199], [-3.226, -4.533, -7.202], [-1.583, 1.112, -7.194], [-3.202, 0.008, -7.174], [-4.816, -2.266, -5.603], [-6.409, -5.651, -5.626], [-4.801, 2.275, -5.601], [-6.412, -1.13, -5.611], [-1.598, -2.27, -5.621], [-3.203, -5.664, -5.612], [-4.802, -6.795, -5.605], [-3.207, -1.14, -5.601], [-8.009, -2.269, -5.636], [-6.397, 3.404, -5.619], [-3.205, 0.0, -4.006], [-4.807, -3.399, -4.006], [-6.409, -4.532, -4.006], [-4.807, 1.133, -4.006], [0.0, 0.0, -4.006], [-1.602, -3.399, -4.006], [-3.205, -4.532, -4.006], [-1.602, 1.133, -4.006], [-6.409, 0.0, -4.006], [-8.012, -3.399, -4.006], [-4.807, -6.798, -2.403], [-3.205, -1.133, -2.403], [-4.807, -2.266, -2.403], [-6.409, -5.665, -2.403], [-8.012, -2.266, -2.403], [-6.409, 3.399, -2.403], [-1.602, -2.266, -2.403], [-3.205, -5.665, -2.403], [-4.807, 2.266, -2.403], [-6.409, -1.133, -2.403], [-3.205, -4.532, -0.801], [-1.602, 1.133, -0.801], [-3.205, 0.0, -0.801], [-4.807, -3.399, -0.801], [-6.409, 0.0, -0.801], [-8.012, -3.399, -0.801], [0.0, 0.0, -0.801], [-1.602, -3.399, -0.801], [-6.409, -4.532, -0.801], [-4.807, 1.133, -0.801], [-1.602, -2.266, 0.801], [-3.205, -5.665, 0.801], [-4.807, -6.798, 0.801], [-3.205, -1.133, 0.801], [-4.807, 2.266, 0.801], [-6.409, -1.133, 0.801], [-8.012, -2.266, 0.801], [-6.409, 3.399, 0.801], [-4.807, -2.266, 0.801], [-6.409, -5.665, 0.801], [0.0, 0.0, 2.403], [-1.602, -3.399, 2.403], [-3.205, -4.532, 2.403], [-1.602, 1.133, 2.403], [-6.409, -4.532, 2.403], [-4.807, 1.133, 2.403], [-6.409, 0.0, 2.403], [-8.012, -3.399, 2.403], [-3.205, 0.0, 2.403], [-4.807, -3.399, 2.403], [-8.012, -2.266, 4.006], [-6.409, 3.399, 4.006], [-1.602, -2.266, 4.006], [-3.205, -5.665, 4.006], [-4.807, -2.266, 4.006], [-6.409, -5.665, 4.006], [-4.807, 2.266, 4.006], [-6.409, -1.133, 4.006], [-4.807, -6.798, 4.006], [-3.205, -1.133, 4.006], [-6.408, -0.0, 5.605], [-8.018, -3.408, 5.602], [-0.013, -0.002, 5.604], [-1.605, -3.389, 5.625], [-3.206, -0.006, 5.635], [-4.8, -3.397, 5.618], [-6.41, -4.539, 5.625], [-4.81, 1.132, 5.61], [-3.203, -4.525, 5.602], [-1.608, 1.134, 5.611], [-8.017, -2.263, 7.176], [-4.837, 2.259, 7.2], [-6.4, -1.16, 7.194], [-3.214, -5.66, 7.201], [-4.801, -6.798, 7.202], [-4.792, -2.277, 7.227], [-6.421, 3.406, 7.226], [-1.609, -2.264, 7.251], [-6.424, -5.683, 7.248], [-3.206, -1.106, 7.301], [-9.601, -4.499, 8.785], [-8.021, -3.384, 8.804], [-6.403, -0.084, 8.79], [-6.43, -4.508, 8.8], [-3.218, -4.559, 8.813], [-4.888, 1.176, 8.843], [-1.587, -3.493, 8.838], [-4.832, -3.409, 8.867], [-4.752, -7.875, 8.851], [-3.212, 0.16, 8.893], [-7.973, -1.386, 10.144], [-5.716, 3.016, 10.178], [-4.116, -6.069, 10.292], [-5.471, -1.563, 10.312], [-3.253, -0.682, 10.669], [-6.526, -5.322, 10.77], [-1.714, -2.366, 10.839], [-2.83, -4.743, 12.214], [-5.085, -3.265, 12.424], [-2.275, 0.723, 12.303], [-4.47, 2.193, 12.542], [-6.574, 3.699, 12.508], [-7.078, -1.646, 12.608], [-4.746, -0.509, 12.662], [-6.851, 1.026, 12.771], [-3.12, -7.367, 12.771], [-5.218, -5.845, 12.854], [-7.422, -4.237, 13.015], [-2.816, -2.37, 13.158], [-3.748, 0.885, 14.712], [-4.259, -4.355, 14.866], [-1.614, -0.63, 14.703], [-2.173, -5.952, 14.852], [-5.918, 2.364, 14.955], [-6.436, -2.906, 15.094], [-4.036, -1.706, 15.298], [-4.531, -7.02, 15.191], [-1.884, -3.303, 15.348], [-8.871, -4.078, 15.322], [-6.19, -0.291, 15.049], [-6.686, -5.557, 15.222], [-2.388, 0.47, 17.006], [-2.959, -4.798, 17.245], [-0.293, -1.005, 17.368], [-7.181, -1.71, 17.341], [-4.542, 2.098, 17.249], [-5.031, -3.243, 17.349], [-2.656, -2.1, 17.709], [-3.21, -7.396, 17.613], [-6.889, 0.939, 17.498], [-7.421, -4.326, 17.706], [-4.744, -0.53, 17.604], [-5.327, -5.868, 17.645]]}, "structure_relaxed_in_r2scan": {"lattice_angstrom": [[-6.409, 4.532, 0.0], [-3.205, -9.064, 0.0], [1.022, -3.089, 32.254]], "species": ["Zn", "Zn", "Zn", "Zn", "Zn", "Zn", "Zn", "Zn", "Zn", "Zn", "Zn", "Zn", "Zn", "Zn", "P", "Zn", "Zn", "Zn", "Zn", "B", "P", "P", "P", "P", "B", "B", "B", "P", "B", "P", "P", "B", "P", "B", "B", "P", "B", "P", "B", "B", "P", "B", "P", "B", "P", "B", "P", "B", "P", "B", "P", "B", "P", "B", "P", "B", "P", "B", "P", "B", "P", "B", "P", "B", "P", "B", "P", "B", "P", "B", "P", "B", "P", "B", "P", "B", "P", "B", "P", "B", "P", "B", "P", "B", "P", "B", "P", "B", "P", "B", "P", "B", "P", "B", "P", "B", "P", "B", "P", "B", "P", "B", "P", "B", "P", "B", "P", "B", "P", "B", "P", "B", "P", "B", "P", "B", "P", "B", "P", "B", "B", "P", "P", "B", "B", "P", "B", "P", "P", "B", "P", "B", "B", "B", "P", "P", "P", "P", "B", "Zn", "Zn", "Zn", "Zn", "P", "Zn", "Zn", "Zn", "Zn", "Zn", "Zn", "Zn", "Zn", "Zn", "Zn", "Zn", "Zn", "Zn", "Zn", "Zn", "Zn", "Zn", "Zn", "Zn", "Zn", "Zn", "Zn", "Zn", "Zn", "Zn", "Zn", "Zn", "Zn", "Zn", "Zn", "Zn", "Zn", "Zn", "Zn", "Zn", "Zn", "Zn", "Zn"], "cartesian_positions_angstrom": [[-7.541, -4.62, -13.062], [-2.609, -1.914, -12.844], [-6.774, 1.011, -12.775], [-4.676, -0.494, -12.699], [-5.192, -5.724, -12.721], [-3.092, -7.258, -12.657], [-2.243, 0.679, -12.546], [-4.968, -3.033, -12.491], [-2.818, -4.558, -12.571], [-7.061, -1.522, -12.332], [-6.664, 3.58, -12.481], [-4.422, 2.09, -12.13], [-6.454, -4.588, -10.796], [-1.693, -3.089, -10.711], [-8.053, -2.955, -10.657], [-3.859, -8.358, -10.33], [-5.696, 0.675, -10.308], [-4.088, -3.797, -10.194], [-3.153, 0.852, -10.124], [-8.01, -2.103, -8.883], [-6.344, -1.079, -8.833], [-6.43, 3.39, -8.871], [-6.38, -5.749, -8.824], [-3.271, -5.622, -8.828], [-4.813, 2.256, -8.82], [-1.617, -2.237, -8.79], [-4.787, -6.872, -8.794], [-3.21, -1.125, -8.793], [-4.792, -2.235, -8.777], [-8.007, -3.373, -7.292], [-1.611, -3.411, -7.235], [-6.41, -4.526, -7.241], [-4.812, -3.394, -7.216], [-9.593, -4.54, -7.227], [-6.401, 0.008, -7.193], [-4.81, 1.138, -7.2], [-3.226, -4.531, -7.192], [-1.588, 1.103, -7.196], [-3.209, 0.001, -7.168], [-4.817, -2.262, -5.6], [-6.409, -5.657, -5.621], [-4.803, 2.277, -5.601], [-6.412, -1.132, -5.607], [-1.6, -2.268, -5.62], [-3.204, -5.668, -5.609], [-4.804, -6.796, -5.607], [-3.208, -1.141, -5.598], [-8.01, -2.269, -5.632], [-6.398, 3.4, -5.617], [-3.205, 0.0, -4.006], [-4.807, -3.399, -4.006], [-6.409, -4.532, -4.006], [-4.807, 1.133, -4.006], [0.0, 0.0, -4.006], [-1.602, -3.399, -4.006], [-3.205, -4.532, -4.006], [-1.602, 1.133, -4.006], [-6.409, 0.0, -4.006], [-8.012, -3.399, -4.006], [-4.807, -6.798, -2.403], [-3.205, -1.133, -2.403], [-4.807, -2.266, -2.403], [-6.409, -5.665, -2.403], [-8.012, -2.266, -2.403], [-6.409, 3.399, -2.403], [-1.602, -2.266, -2.403], [-3.205, -5.665, -2.403], [-4.807, 2.266, -2.403], [-6.409, -1.133, -2.403], [-3.205, -4.532, -0.801], [-1.602, 1.133, -0.801], [-3.205, 0.0, -0.801], [-4.807, -3.399, -0.801], [-6.409, 0.0, -0.801], [-8.012, -3.399, -0.801], [0.0, 0.0, -0.801], [-1.602, -3.399, -0.801], [-6.409, -4.532, -0.801], [-4.807, 1.133, -0.801], [-1.602, -2.266, 0.801], [-3.205, -5.665, 0.801], [-4.807, -6.798, 0.801], [-3.205, -1.133, 0.801], [-4.807, 2.266, 0.801], [-6.409, -1.133, 0.801], [-8.012, -2.266, 0.801], [-6.409, 3.399, 0.801], [-4.807, -2.266, 0.801], [-6.409, -5.665, 0.801], [0.0, 0.0, 2.403], [-1.602, -3.399, 2.403], [-3.205, -4.532, 2.403], [-1.602, 1.133, 2.403], [-6.409, -4.532, 2.403], [-4.807, 1.133, 2.403], [-6.409, 0.0, 2.403], [-8.012, -3.399, 2.403], [-3.205, 0.0, 2.403], [-4.807, -3.399, 2.403], [-8.012, -2.266, 4.006], [-6.409, 3.399, 4.006], [-1.602, -2.266, 4.006], [-3.205, -5.665, 4.006], [-4.807, -2.266, 4.006], [-6.409, -5.665, 4.006], [-4.807, 2.266, 4.006], [-6.409, -1.133, 4.006], [-4.807, -6.798, 4.006], [-3.205, -1.133, 4.006], [-6.409, 0.0, 5.611], [-8.019, -3.406, 5.604], [-0.014, 0.003, 5.603], [-1.606, -3.392, 5.623], [-3.207, -0.001, 5.633], [-4.799, -3.396, 5.621], [-6.41, -4.534, 5.625], [-4.81, 1.131, 5.612], [-3.203, -4.522, 5.608], [-1.608, 1.135, 5.609], [-8.022, -2.27, 7.183], [-4.835, 2.269, 7.197], [-6.402, -1.162, 7.204], [-3.213, -5.662, 7.21], [-4.802, -6.791, 7.198], [-4.793, -2.275, 7.235], [-6.421, 3.407, 7.22], [-1.61, -2.261, 7.245], [-6.421, -5.676, 7.244], [-3.207, -1.106, 7.293], [-9.611, -4.51, 8.795], [-8.027, -3.394, 8.816], [-6.402, -0.074, 8.808], [-6.427, -4.506, 8.812], [-3.219, -4.539, 8.834], [-4.885, 1.181, 8.835], [-1.583, -3.48, 8.835], [-4.834, -3.405, 8.883], [-4.753, -7.876, 8.836], [-3.215, 0.171, 8.876], [-7.964, -1.417, 10.151], [-5.665, 3.002, 10.211], [-4.103, -6.143, 10.337], [-5.466, -1.573, 10.339], [-3.265, -0.662, 10.656], [-6.499, -5.345, 10.76], [-1.626, -2.261, 10.777], [-2.847, -4.72, 12.194], [-5.076, -3.224, 12.565], [-2.262, 0.755, 12.306], [-4.468, 2.21, 12.601], [-6.572, 3.748, 12.518], [-7.085, -1.625, 12.62], [-4.753, -0.469, 12.648], [-6.855, 1.048, 12.73], [-3.097, -7.327, 12.74], [-5.197, -5.801, 12.852], [-7.42, -4.227, 12.914], [-2.758, -2.32, 13.025], [-3.747, 0.862, 14.724], [-4.247, -4.375, 14.87], [-1.619, -0.668, 14.723], [-2.168, -5.975, 14.866], [-5.902, 2.347, 14.962], [-6.431, -2.947, 15.021], [-4.049, -1.722, 15.106], [-4.536, -7.058, 15.05], [-1.862, -3.32, 15.179], [-8.851, -4.103, 15.101], [-6.177, -0.315, 14.993], [-6.684, -5.595, 15.126], [-2.356, 0.526, 16.97], [-2.926, -4.759, 17.157], [-0.272, -0.957, 17.263], [-7.162, -1.706, 17.246], [-4.537, 2.119, 17.205], [-5.009, -3.225, 17.244], [-2.641, -2.09, 17.468], [-3.168, -7.35, 17.349], [-6.884, 0.955, 17.335], [-7.405, -4.326, 17.423], [-4.732, -0.54, 17.415], [-5.322, -5.887, 17.523]]}}, {"contact_face": "(0001)", "contact_strains_percent": [6.7, -5.2], "area_angstrom2": 72.6, "formula": "B80P80Zn64", "electron_barrier_eV": 1.45, "hole_barrier_eV": 0.49, "interface_energy_J_per_m2": 1.32, "k_mesh": [6, 2, 1], "largest_force_eV_per_angstrom": 0.041, "relaxation_settled": true, "thickest_mixed_layer_angstrom": 0.0, "contact_atoms": 64, "contact_atoms_over_3.6_angstrom_from_the_semiconductors": 44, "structure_from_the_learned_potential": {"lattice_angstrom": [[3.205, 4.532, 0.0], [-9.614, 9.064, 0.0], [3.28, -1.159, 38.738]], "species": ["Zn", "Zn", "Zn", "Zn", "Zn", "Zn", "Zn", "Zn", "Zn", "Zn", "Zn", "Zn", "Zn", "Zn", "Zn", "Zn", "Zn", "Zn", "Zn", "Zn", "P", "P", "B", "P", "P", "B", "P", "B", "B", "B", "P", "P", "P", "P", "P", "B", "B", "B", "B", "B", "B", "B", "P", "B", "B", "B", "P", "P", "P", "P", "B", "P", "P", "P", "P", "P", "B", "B", "B", "B", "B", "P", "B", "P", "B", "P", "B", "P", "B", "P", "B", "P", "B", "P", "B", "P", "B", "P", "B", "P", "B", "P", "B", "P", "B", "P", "B", "P", "B", "P", "B", "P", "B", "P", "B", "P", "B", "P", "B", "P", "B", "P", "B", "P", "B", "P", "B", "P", "B", "P", "B", "P", "B", "P", "B", "P", "B", "P", "B", "P", "B", "P", "B", "P", "B", "P", "B", "P", "B", "P", "B", "P", "B", "P", "B", "P", "B", "P", "B", "P", "B", "B", "B", "B", "P", "P", "P", "B", "P", "P", "P", "P", "P", "P", "B", "B", "B", "P", "B", "B", "B", "B", "B", "B", "B", "P", "P", "P", "P", "P", "B", "B", "B", "P", "B", "P", "P", "B", "P", "P", "Zn", "Zn", "Zn", "Zn", "Zn", "Zn", "Zn", "Zn", "Zn", "Zn", "Zn", "Zn", "Zn", "Zn", "Zn", "Zn", "Zn", "Zn", "Zn", "Zn", "Zn", "Zn", "Zn", "Zn", "Zn", "Zn", "Zn", "Zn", "Zn", "Zn", "Zn", "Zn", "Zn", "Zn", "Zn", "Zn", "Zn", "Zn", "Zn", "Zn", "Zn", "Zn", "Zn", "Zn"], "cartesian_positions_angstrom": [[-6.234, 6.096, -16.116], [-0.284, 1.137, -16.105], [0.074, 5.794, -16.063], [-1.326, 8.18, -16.035], [1.195, 3.366, -16.029], [-3.276, 6.246, -16.035], [-1.684, 3.529, -16.012], [-4.865, 8.468, -15.962], [-7.704, 8.456, -15.945], [-6.295, 10.843, -15.932], [-6.512, 13.002, -14.303], [-3.084, 8.842, -14.175], [-1.543, 6.547, -14.078], [-4.456, 11.065, -14.082], [-8.301, 10.712, -14.062], [-0.284, 4.351, -14.039], [-3.135, 4.528, -14.026], [-4.833, 6.484, -14.031], [-1.603, 1.65, -13.962], [-6.193, 9.258, -13.85], [-6.424, 12.433, -12.041], [-3.182, 7.945, -12.011], [1.602, 2.258, -12.011], [-3.19, 3.406, -11.993], [0.002, 3.369, -11.986], [-4.805, 11.372, -11.988], [-6.392, 7.94, -11.974], [-1.588, 6.851, -11.958], [-1.608, 2.293, -11.961], [-4.781, 6.859, -11.956], [-1.588, 5.662, -10.452], [-4.796, 10.204, -10.455], [-8.016, 10.187, -10.458], [-4.788, 5.676, -10.446], [1.602, 5.658, -10.443], [3.2, 4.54, -10.449], [-3.187, 9.102, -10.421], [0.008, 4.544, -10.411], [-3.194, 4.559, -10.406], [-6.404, 9.095, -10.387], [1.601, 2.262, -8.836], [-1.593, 6.803, -8.829], [-6.41, 12.463, -8.842], [-4.801, 11.338, -8.831], [-4.797, 6.808, -8.824], [-1.598, 2.263, -8.823], [-3.194, 7.944, -8.83], [-3.196, 3.406, -8.822], [0.002, 3.4, -8.822], [-6.402, 7.941, -8.814], [0.002, -0.001, -7.226], [-8.01, 10.199, -7.225], [-1.598, 5.67, -7.223], [-4.803, 10.203, -7.224], [-4.801, 5.672, -7.22], [1.604, 5.665, -7.22], [-3.199, 9.07, -7.217], [0.002, 4.532, -7.214], [-3.2, 4.535, -7.213], [-6.406, 9.068, -7.209], [-4.805, 11.332, -5.613], [-6.407, 7.934, -5.609], [-1.6, 6.799, -5.613], [-3.203, 3.401, -5.611], [-4.804, 6.8, -5.611], [-3.202, 7.934, -5.613], [1.603, 2.266, -5.614], [-6.408, 12.465, -5.617], [-1.601, 2.266, -5.611], [0.001, 3.4, -5.611], [-6.409, 9.064, -4.006], [-4.807, 10.197, -4.006], [-3.205, 4.532, -4.006], [-1.602, 5.665, -4.006], [-3.205, 9.064, -4.006], [-4.807, 5.665, -4.006], [0.0, 0.0, -4.006], [-8.012, 10.197, -4.006], [0.0, 4.532, -4.006], [1.602, 5.665, -4.006], [-4.807, 11.33, -2.403], [-6.409, 7.931, -2.403], [-1.602, 6.798, -2.403], [-3.205, 3.399, -2.403], [-4.807, 6.798, -2.403], [-3.205, 7.931, -2.403], [1.602, 2.266, -2.403], [-6.409, 12.463, -2.403], [-1.602, 2.266, -2.403], [0.0, 3.399, -2.403], [-6.409, 9.064, -0.801], [-4.807, 10.197, -0.801], [-3.205, 4.532, -0.801], [-1.602, 5.665, -0.801], [-3.205, 9.064, -0.801], [-4.807, 5.665, -0.801], [0.0, 0.0, -0.801], [-8.012, 10.197, -0.801], [0.0, 4.532, -0.801], [1.602, 5.665, -0.801], [-4.807, 11.33, 0.801], [-6.409, 7.931, 0.801], [-1.602, 6.798, 0.801], [-3.205, 3.399, 0.801], [-4.807, 6.798, 0.801], [-3.205, 7.931, 0.801], [1.602, 2.266, 0.801], [-6.409, 12.463, 0.801], [-1.602, 2.266, 0.801], [0.0, 3.399, 0.801], [-6.409, 9.064, 2.403], [-4.807, 10.197, 2.403], [-3.205, 4.532, 2.403], [-1.602, 5.665, 2.403], [-3.205, 9.064, 2.403], [-4.807, 5.665, 2.403], [0.0, 0.0, 2.403], [-8.012, 10.197, 2.403], [0.0, 4.532, 2.403], [1.602, 5.665, 2.403], [-4.807, 11.33, 4.006], [-6.409, 7.931, 4.006], [-1.602, 6.798, 4.006], [-3.205, 3.399, 4.006], [-4.807, 6.798, 4.006], [-3.205, 7.931, 4.006], [1.602, 2.266, 4.006], [-6.409, 12.463, 4.006], [-1.602, 2.266, 4.006], [0.0, 3.399, 4.006], [-6.414, 9.062, 5.614], [-4.811, 10.195, 5.613], [-3.206, 4.531, 5.613], [-1.603, 5.665, 5.613], [-3.207, 9.063, 5.613], [-4.81, 5.664, 5.606], [-0.003, -0.002, 5.612], [-8.015, 10.196, 5.611], [-0.001, 4.529, 5.615], [1.6, 5.665, 5.612], [-4.812, 6.797, 7.204], [-1.607, 2.263, 7.218], [1.597, 2.262, 7.215], [-1.605, 6.797, 7.22], [-6.415, 12.459, 7.219], [-3.207, 3.399, 7.221], [-3.209, 7.93, 7.221], [-4.813, 11.324, 7.221], [-6.416, 7.928, 7.223], [-0.005, 3.397, 7.225], [-4.811, 5.666, 8.806], [-8.023, 10.19, 8.822], [1.596, 5.663, 8.828], [-1.604, 5.669, 8.834], [3.195, 4.521, 8.824], [-3.207, 4.533, 8.825], [-3.209, 9.064, 8.828], [-4.816, 10.193, 8.835], [-0.004, 4.527, 8.834], [-6.42, 9.058, 8.831], [-4.821, 6.817, 10.377], [-1.608, 2.279, 10.418], [1.593, 2.266, 10.413], [-1.601, 6.824, 10.426], [-4.825, 11.333, 10.439], [-6.427, 12.444, 10.44], [-3.202, 3.398, 10.449], [-3.21, 7.926, 10.45], [-6.427, 7.915, 10.448], [-0.004, 3.383, 10.458], [-3.199, 4.587, 11.952], [-0.027, 0.012, 11.957], [-0.007, 4.564, 11.97], [-4.806, 5.665, 11.969], [-3.228, 9.092, 11.989], [-8.03, 10.15, 11.991], [1.592, 5.651, 12.006], [-6.42, 9.051, 11.999], [-1.597, 5.666, 12.02], [-4.837, 10.17, 12.028], [-4.546, 7.157, 13.712], [-6.439, 12.998, 13.967], [-3.21, 4.206, 14.028], [-1.591, 2.17, 14.08], [1.327, 2.058, 14.054], [-6.695, 8.511, 14.071], [-2.765, 8.866, 14.087], [-0.011, 4.211, 14.089], [-1.474, 6.564, 14.188], [-4.902, 10.814, 14.258], [-6.053, 6.348, 15.832], [-4.635, 8.707, 15.858], [-3.304, 6.188, 15.915], [-0.083, 1.244, 16.032], [-1.74, 3.868, 16.075], [-6.754, 10.249, 16.044], [0.209, 5.79, 16.099], [1.661, 3.524, 16.072], [-8.274, 8.019, 16.096], [-1.392, 8.298, 16.139], [-2.015, 7.07, 18.298], [-3.531, 4.881, 18.266], [-0.891, 4.854, 18.295], [-2.54, 2.602, 18.238], [0.233, 2.647, 18.201], [-6.534, 11.77, 18.183], [1.836, 4.924, 18.214], [-8.148, 9.503, 18.22], [-5.462, 9.483, 18.224], [-7.071, 7.197, 18.229], [-4.569, 7.141, 17.987], [-2.931, 9.378, 18.057], [-2.914, 8.048, 20.638], [-4.503, 5.754, 20.604], [-1.613, 5.883, 20.569], [-3.29, 3.556, 20.536], [-0.466, 3.661, 20.55], [2.188, 3.651, 20.482], [1.138, 5.914, 20.507], [0.569, 1.402, 20.494], [-6.455, 10.411, 20.489], [-8.045, 8.15, 20.565], [-5.514, 8.037, 20.426], [-3.921, 10.325, 20.439]]}, "structure_relaxed_in_r2scan": {"lattice_angstrom": [[3.205, 4.532, 0.0], [-9.614, 9.064, 0.0], [3.218, -1.228, 38.612]], "species": ["Zn", "Zn", "Zn", "Zn", "Zn", "Zn", "Zn", "Zn", "Zn", "Zn", "Zn", "Zn", "Zn", "Zn", "Zn", "Zn", "Zn", "Zn", "Zn", "Zn", "P", "P", "B", "P", "P", "B", "P", "B", "B", "B", "P", "P", "P", "P", "P", "B", "B", "B", "B", "B", "B", "B", "P", "B", "B", "B", "P", "P", "P", "P", "B", "P", "P", "P", "P", "P", "B", "B", "B", "B", "B", "P", "B", "P", "B", "P", "B", "P", "B", "P", "B", "P", "B", "P", "B", "P", "B", "P", "B", "P", "B", "P", "B", "P", "B", "P", "B", "P", "B", "P", "B", "P", "B", "P", "B", "P", "B", "P", "B", "P", "B", "P", "B", "P", "B", "P", "B", "P", "B", "P", "B", "P", "B", "P", "B", "P", "B", "P", "B", "P", "B", "P", "B", "P", "B", "P", "B", "P", "B", "P", "B", "P", "B", "P", "B", "P", "B", "P", "B", "P", "B", "B", "B", "B", "P", "P", "P", "B", "P", "P", "P", "P", "P", "P", "B", "B", "B", "P", "B", "B", "B", "B", "B", "B", "B", "P", "P", "P", "P", "P", "B", "B", "B", "P", "B", "P", "P", "B", "P", "P", "Zn", "Zn", "Zn", "Zn", "Zn", "Zn", "Zn", "Zn", "Zn", "Zn", "Zn", "Zn", "Zn", "Zn", "Zn", "Zn", "Zn", "Zn", "Zn", "Zn", "Zn", "Zn", "Zn", "Zn", "Zn", "Zn", "Zn", "Zn", "Zn", "Zn", "Zn", "Zn", "Zn", "Zn", "Zn", "Zn", "Zn", "Zn", "Zn", "Zn", "Zn", "Zn", "Zn", "Zn"], "cartesian_positions_angstrom": [[-6.314, 6.136, -16.092], [-0.206, 1.218, -16.108], [0.042, 5.889, -16.069], [-1.333, 8.29, -16.002], [1.257, 3.484, -15.99], [-3.325, 6.28, -16.037], [-1.603, 3.572, -15.986], [-4.91, 8.477, -15.908], [-7.692, 8.522, -15.911], [-6.276, 10.883, -15.913], [-6.508, 13.077, -14.264], [-3.142, 8.9, -14.13], [-1.587, 6.641, -14.095], [-4.464, 11.157, -14.072], [-8.249, 10.72, -14.058], [-0.24, 4.507, -13.959], [-3.106, 4.587, -13.983], [-4.857, 6.493, -14.032], [-1.537, 1.711, -13.984], [-6.138, 9.324, -13.774], [-6.429, 12.435, -12.032], [-3.195, 7.92, -12.005], [1.596, 2.264, -12.006], [-3.205, 3.384, -11.996], [-0.014, 3.354, -11.988], [-4.818, 11.367, -11.965], [-6.396, 7.916, -11.965], [-1.602, 6.839, -11.938], [-1.624, 2.285, -11.949], [-4.789, 6.838, -11.94], [-1.6, 5.643, -10.426], [-4.804, 10.188, -10.429], [-8.024, 10.183, -10.44], [-4.799, 5.659, -10.42], [1.59, 5.642, -10.424], [3.197, 4.533, -10.433], [-3.194, 9.085, -10.407], [-0.002, 4.526, -10.398], [-3.206, 4.542, -10.394], [-6.413, 9.084, -10.378], [1.597, 2.257, -8.828], [-1.601, 6.793, -8.819], [-6.413, 12.457, -8.835], [-4.808, 11.33, -8.822], [-4.804, 6.799, -8.814], [-1.606, 2.254, -8.818], [-3.2, 7.93, -8.822], [-3.202, 3.392, -8.815], [-0.003, 3.388, -8.814], [-6.408, 7.93, -8.807], [-0.002, -0.008, -7.221], [-8.013, 10.193, -7.22], [-1.602, 5.662, -7.214], [-4.806, 10.196, -7.216], [-4.803, 5.665, -7.213], [1.601, 5.66, -7.214], [-3.202, 9.062, -7.214], [-0.002, 4.524, -7.211], [-3.204, 4.526, -7.21], [-6.409, 9.061, -7.206], [-4.807, 11.327, -5.61], [-6.408, 7.931, -5.607], [-1.602, 6.796, -5.61], [-3.204, 3.398, -5.608], [-4.806, 6.796, -5.608], [-3.203, 7.931, -5.611], [1.601, 2.261, -5.612], [-6.409, 12.461, -5.613], [-1.603, 2.261, -5.61], [0.0, 3.397, -5.608], [-6.409, 9.064, -4.006], [-4.807, 10.197, -4.006], [-3.205, 4.532, -4.006], [-1.602, 5.665, -4.006], [-3.205, 9.064, -4.006], [-4.807, 5.665, -4.006], [0.0, 0.0, -4.006], [-8.012, 10.197, -4.006], [0.0, 4.532, -4.006], [1.602, 5.665, -4.006], [-4.807, 11.33, -2.403], [-6.409, 7.931, -2.403], [-1.602, 6.798, -2.403], [-3.205, 3.399, -2.403], [-4.807, 6.798, -2.403], [-3.205, 7.931, -2.403], [1.602, 2.266, -2.403], [-6.409, 12.463, -2.403], [-1.602, 2.266, -2.403], [0.0, 3.399, -2.403], [-6.409, 9.064, -0.801], [-4.807, 10.197, -0.801], [-3.205, 4.532, -0.801], [-1.602, 5.665, -0.801], [-3.205, 9.064, -0.801], [-4.807, 5.665, -0.801], [0.0, 0.0, -0.801], [-8.012, 10.197, -0.801], [0.0, 4.532, -0.801], [1.602, 5.665, -0.801], [-4.807, 11.33, 0.801], [-6.409, 7.931, 0.801], [-1.602, 6.798, 0.801], [-3.205, 3.399, 0.801], [-4.807, 6.798, 0.801], [-3.205, 7.931, 0.801], [1.602, 2.266, 0.801], [-6.409, 12.463, 0.801], [-1.602, 2.266, 0.801], [0.0, 3.399, 0.801], [-6.409, 9.064, 2.403], [-4.807, 10.197, 2.403], [-3.205, 4.532, 2.403], [-1.602, 5.665, 2.403], [-3.205, 9.064, 2.403], [-4.807, 5.665, 2.403], [0.0, 0.0, 2.403], [-8.012, 10.197, 2.403], [0.0, 4.532, 2.403], [1.602, 5.665, 2.403], [-4.807, 11.33, 4.006], [-6.409, 7.931, 4.006], [-1.602, 6.798, 4.006], [-3.205, 3.399, 4.006], [-4.807, 6.798, 4.006], [-3.205, 7.931, 4.006], [1.602, 2.266, 4.006], [-6.409, 12.463, 4.006], [-1.602, 2.266, 4.006], [0.0, 3.399, 4.006], [-6.409, 9.056, 5.613], [-4.806, 10.193, 5.614], [-3.204, 4.528, 5.612], [-1.601, 5.663, 5.613], [-3.204, 9.058, 5.614], [-4.806, 5.661, 5.608], [-0.0, -0.007, 5.611], [-8.011, 10.192, 5.608], [-0.0, 4.527, 5.612], [1.603, 5.661, 5.61], [-4.807, 6.787, 7.209], [-1.602, 2.256, 7.214], [1.6, 2.253, 7.211], [-1.599, 6.791, 7.22], [-6.41, 12.452, 7.214], [-3.2, 3.395, 7.219], [-3.204, 7.923, 7.222], [-4.809, 11.316, 7.222], [-6.41, 7.92, 7.218], [0.0, 3.392, 7.217], [-4.807, 5.654, 8.811], [-8.014, 10.179, 8.813], [1.605, 5.654, 8.82], [-1.597, 5.66, 8.834], [3.201, 4.514, 8.817], [-3.202, 4.528, 8.824], [-3.207, 9.054, 8.831], [-4.812, 10.181, 8.834], [0.002, 4.522, 8.825], [-6.415, 9.045, 8.825], [-4.814, 6.8, 10.384], [-1.602, 2.272, 10.402], [1.602, 2.254, 10.395], [-1.591, 6.815, 10.423], [-4.816, 11.317, 10.432], [-6.418, 12.43, 10.42], [-3.195, 3.392, 10.437], [-3.203, 7.914, 10.445], [-6.422, 7.902, 10.434], [0.004, 3.373, 10.433], [-3.185, 4.568, 11.971], [-0.018, 0.009, 11.942], [0.009, 4.56, 11.955], [-4.794, 5.644, 11.991], [-3.226, 9.073, 12.015], [-8.023, 10.138, 11.978], [1.604, 5.637, 11.994], [-6.414, 9.041, 11.998], [-1.583, 5.648, 12.025], [-4.834, 10.158, 12.034], [-4.493, 7.241, 13.645], [-6.374, 13.087, 13.983], [-3.132, 4.183, 14.058], [-1.48, 2.203, 14.031], [1.409, 2.23, 13.944], [-6.69, 8.484, 14.06], [-2.745, 8.941, 14.144], [-0.012, 4.292, 14.101], [-1.475, 6.623, 14.161], [-4.952, 10.865, 14.239], [-6.104, 6.313, 15.882], [-4.71, 8.656, 15.863], [-3.309, 6.206, 15.914], [0.065, 1.326, 15.972], [-1.622, 3.868, 16.105], [-6.748, 10.326, 16.002], [0.312, 5.913, 16.061], [1.718, 3.632, 16.042], [-8.227, 8.075, 16.086], [-1.333, 8.299, 16.167], [-1.974, 7.155, 18.304], [-3.454, 4.964, 18.255], [-0.817, 4.983, 18.258], [-2.504, 2.698, 18.234], [0.312, 2.785, 18.128], [-6.493, 11.866, 18.146], [1.954, 5.068, 18.18], [-8.094, 9.607, 18.164], [-5.436, 9.563, 18.173], [-7.053, 7.255, 18.177], [-4.531, 7.196, 18.032], [-2.886, 9.435, 18.094], [-3.013, 8.055, 20.566], [-4.594, 5.77, 20.517], [-1.733, 5.858, 20.518], [-3.435, 3.525, 20.476], [-0.641, 3.632, 20.415], [2.006, 3.651, 20.368], [1.012, 5.909, 20.439], [0.43, 1.418, 20.375], [-6.576, 10.462, 20.408], [-8.184, 8.184, 20.442], [-5.618, 8.061, 20.363], [-4.02, 10.359, 20.407]]}}], "notes_on_the_results": {"notes": ["the search could add or remove atoms at the chemical potentials given, as if from a reservoir, and the interface energy includes what that gained; had the two crystals been their only source, with pure elements left over, the same cells would give 1.45 J/m², or less if those elements reacted in turn", "the learned potential has this contact's own cell up to 12% from r²SCAN's, so its choice of cells, and the strain energy that the interface energy rests on, are less sure"]}, "run_times": ["structure search with the learned potential PET-MAD, 3 runs (182 to 224 atoms): 1,078 to 1,568 s each on 16 vCPUs (AMD EPYC).", "r²SCAN relaxation in our DFT code, 3 runs (182 to 224 atoms): 130 to 264 s each on 16 vCPUs (AMD EPYC).", "r²SCAN single point in our DFT code (211 atoms): 1,755 s on 16 vCPUs (Intel Xeon).", "r²SCAN single point in our DFT code, 2 runs (182 to 224 atoms): 146 to 171 s each on 16 vCPUs (AMD EPYC)."]}